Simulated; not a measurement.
{"defect": "interstitial H", "place": "9.1 Å into the InP from interface 1, the upper cation-terminated (001) face of InP under Al₂O₃", "stack": "Al₂O₃ on In-terminated InP(001)", "series": ["interstitial H in a stack of Al₂O₃ on In-terminated InP(001), by its depth at interface 1, the upper cation-terminated (001) face of InP under Al₂O₃"], "model": "The clean cell has 262 atoms and is 11.8 × 11.8 Å in the plane. It repeats 19 Å of InP and 13 Å of amorphous Al₂O₃, with no vacuum. The cell is a periodic stack of 19 Å of InP(001), at its own r²SCAN lattice in the plane, and 13 Å of amorphous Al₂O₃, of about 3.2 g/cm³. The channel's two faces have 34 In–O and 2 In–H bonds. The film has just enough oxygen to close every shell. The learned potentials NEP89 and PET-MAD melted the film and cooled it over about 140 ps, with restraints that kept the faces' chosen bonds, the layers and a small dipole, and kept it from crystallising. It was chosen from several such quenches for a clean gap and a weak field in the channel, in r²SCAN, as Al₂O₃ on cation-terminated In₀.₅Ga₀.₅As(001), whose elements were then changed. r²SCAN made and undid 12 defects in it, to let it settle, and relaxed its atoms and its period. A real interface has many local structures, and this is only one model. The disorder of so small a cell leaves a built-in field of about 0.5 V/nm in the film, in HSE06, which shifts its levels with depth.", "method": "Plane-wave PAW DFT in our DFT code, with waves that fade out about a cutoff of 510 eV and end at 561, the one k-point (¼, ¼, ¼) and 0.01 eV of Gaussian smearing. The meta-GGA r²SCAN and the screened hybrid HSE06 each relaxed all the atoms, at a fixed lattice. The learned potential PET-MAD, which knows no charge, relaxed 78 starts near this site and proposed 32 forms. Rough neutral single points, and then the relaxed states' orbitals, suggested which charges could be stable with the Fermi level between about -0.3 and 1.6 eV on HSE06's scale below. No charge past ±4 was tried, nor past ±2 in a cell that differs from the clean one only by an O atom or an added H. r²SCAN relaxed the likeliest forms, and some that were built by rule, with the charge +1, 0 or −1. In each charge that it held, it also relaxed any new form among the lowest two that another learned potential found from those forms and 32 or more distortions. That search had two rounds, whose starts and forms are counted together, repeats included. The second had more and other distortions, and handed up to twice as many forms to r²SCAN. HSE06 relaxed the lowest of them and further starts, with the charge +1, 0 or −1. Each charge's lowest state was then solved again, in every functional, with a free spin and a search for lower electronic states. A charge counts only if it stays at the defect. Its periodic images are removed by this study's own solution of Komsa and Pasquarello's model, with a Gaussian charge and a fitted dipole between layers of calculated permittivity, lined up at the far atoms. As a check, HSE06 relaxed each state again in a cell of twice the area, without that search. A layer's band edges are calculated apart, in the same functional on a k-mesh, and lined up by the potential at its inner atoms. They are the bulk material's, and lack a thin layer's confinement, though a monolayer's are those of the lone sheet. A crystal's have r²SCAN's shift from spin–orbit coupling, which nothing else has, and a glass's lie in the tails of its bands. No energy has vibrations or temperature.", "known_errors": "Against 10 measured levels of dangling bonds at Si and SiC under SiO₂, HSE06 was 0.58 eV off on average (28% of the gap). That failed our check, as it did no better between like cases than predicting no change. On Si its +1/0 levels were on average 0.31 eV too low (28%), and its 0/−1 levels 0.13 eV too high (12%). On SiC those of a C adatom over a second-layer C, which may not be the measured centre, were 2.01 eV too high (62%). Against 46 measured levels of main-group defects in bulk crystals, placed in the middle of such stacks' channels, HSE06 gave a value for 43, and was 0.13 eV off on average (7% of the gap). That missed our marks, but beat predicting no change between like cases. Against 24 measured levels of transition metals placed likewise, HSE06 was 0.18 eV off on average (13% of the gap). That passed our check. Against 9 measured levels in insulators, which are less surely assigned, HSE06 gave a value for 7, and was 0.54 eV off on average (8% of the insulator's calculated gap), mostly too low. That missed our marks, but beat predicting no change between like cases. Against 36 measured valence offsets at insulators, HSE06 was 0.73 eV off on average (36% of their size), mostly too low. That missed our marks, but beat predicting no change between like cases. HSE06's isotropic hyperfine couplings were a median of 22% from 9 measured ones. That missed our marks, but beat predicting no change between like cases. This stack's HSE06 barrier for electrons from the valence edge of InP into amorphous Al₂O₃, as a mean over its interfaces, is 0.16 eV (4%) over the median of 2 laboratories' measurements, which span 0.6 eV. A 4×4 k-mesh moved r²SCAN's formation energies of seven defects by up to 0.03 eV (about 1%) in a stack on Si that is 12 Å wide, and a Si vacancy's by 0.18 eV (about 5%) in one of 11 Å. The search for forms had one round unless the method says two, and it can miss a lower one, above all in a glass. After one round, a harder search put some charge over 0.1 eV lower in r²SCAN in 18 of 70 random defects, by 0.55 eV on average (19% of those formation energies) and up to 1.3. After two, a third round did so in 8 of 50 others, by 0.47 eV on average (23% of those formation energies) and up to 1.0. A state with fewer than two unpaired electrons had our DFT code's light search for lower electronic states, and its standard one lowered none of 180 such states. In 139 defects, VASP's r²SCAN levels on the same structures differed by 0.02 eV on average (0.8% of the first layer's HSE06 gap).", "notes": ["In charge −1 it lies 8.0 Å into the InP from interface 1, the upper cation-terminated (001) face of InP under Al₂O₃.", "At a level outside the gap of InP, one of the two charges would in time give its carrier to those bands. It stays at the defect here, since this thin cell's gap is wider or its own atoms hold it."], "conventions": "Edges, levels and orbitals count from each functional's own valence edge of InP, where that layer comes nearest to the defect. A formation energy has the Fermi level there, and exchanges atoms with H₂ molecules. Atoms keep their numbers in the clean stack. The near atoms' places count from the defect's centre, with z across the layers. Each is at its periodic image nearest that, so a bond may cross the cell's edge. An IAO charge is an atom's charge in our DFT code's intrinsic atomic orbitals. A distortion includes any shift of whole layers against each other, which so small a cell can exaggerate.", "band_edges_eV": {"HSE06": {"InP": {"valence": 0.0, "conduction": 1.32}, "amorphous Al₂O₃": {"valence": -1.8, "conduction": 3.64}}, "HISS": {"InP": {"valence": 0.0, "conduction": 1.7}, "amorphous Al₂O₃": {"valence": -2.27, "conduction": 4.24}}, "TASK": {"InP": {"valence": 0.0, "conduction": 1.78}, "amorphous Al₂O₃": {"valence": -1.34, "conduction": 4.78}}, "r²SCAN": {"InP": {"valence": 0.0, "conduction": 1.0}, "amorphous Al₂O₃": {"valence": -1.23, "conduction": 3.14}}, "G₀W₀ from HSE06, in the bulk crystal, on HSE06's scale, with no like correction to the defect's levels": {"known_error": "G₀W₀'s edges aren't shown to be better than the hybrids'. It has no vertex terms or vibrations, its gap of Si is 1.41 eV, or 26% over the 1.12 measured at room temperature, and a start from r²SCAN made seven crystals' gaps 6 to 15% narrower.", "InP": {"valence": -0.57, "conduction": 0.9}}}, "lowest held charges as the Fermi level rises through the gap of InP": {"HSE06": ["+1", "−1"], "HISS": ["+1", "−1"], "TASK": ["+1", "−1"], "r²SCAN": ["+1", "−1"]}, "charge_transition_levels": [{"charges": "+1/0", "eV": {"HSE06": 1.56, "HISS": 1.83, "TASK": 1.45, "r²SCAN": 1.25}, "against InP": {"over the conduction edge": ["HSE06", "HISS", "r²SCAN"], "in the gap": ["TASK"]}, "in_HSE06": {"both_charges_can_be_the_lowest": false, "mass_weighted_distortion_angstrom_root_u": 9.4, "note": "The two charges differ in their bonds, so the distortion and any relaxation energy include that rebonding, which may have a barrier.", "from the edges of InP, eV": {"over_valence": 1.56, "under_conduction": -0.24}, "from the edges of amorphous Al₂O₃, eV": {"over_valence": 3.36, "under_conduction": 2.08}, "at the fixed atoms of charge 0": {"vertical_level_eV": 0.82, "relaxation_energy_eV": 0.74}, "eV in a cell of twice the area": 1.61}}, {"charges": "+1/−1", "eV": {"HSE06": 1.27, "HISS": 1.5, "TASK": 1.1, "r²SCAN": 0.99}, "against InP": {"in the gap": ["HSE06", "HISS", "TASK", "r²SCAN"]}, "in_HSE06": {"both_charges_can_be_the_lowest": true, "mass_weighted_distortion_angstrom_root_u": 11.3, "note": "The two charges differ in their bonds, so the distortion and any relaxation energy include that rebonding, which may have a barrier.", "from the edges of InP, eV": {"over_valence": 1.27, "under_conduction": 0.05}, "from the edges of amorphous Al₂O₃, eV": {"over_valence": 3.07, "under_conduction": 2.37}, "eV in a cell of twice the area": 1.3}}, {"charges": "0/−1", "eV": {"HSE06": 0.99, "HISS": 1.17, "TASK": 0.76, "r²SCAN": 0.73}, "against InP": {"in the gap": ["HSE06", "HISS", "TASK", "r²SCAN"]}, "in_HSE06": {"both_charges_can_be_the_lowest": false, "mass_weighted_distortion_angstrom_root_u": 8.4, "note": "The two charges differ in their bonds, so the distortion and any relaxation energy include that rebonding, which may have a barrier.", "from the edges of InP, eV": {"over_valence": 0.99, "under_conduction": 0.33}, "from the edges of amorphous Al₂O₃, eV": {"over_valence": 2.79, "under_conduction": 2.65}, "at the fixed atoms of charge 0": {"vertical_level_eV": 1.88, "relaxation_energy_eV": 0.89}, "at the fixed atoms of charge −1": {"vertical_level_eV": 0.04, "relaxation_energy_eV": 0.94}, "eV in a cell of twice the area": 0.98}}], "U = E(q+1) + E(q−1) − 2E(q), in eV, by q": {"0": {"HSE06": -0.57, "HISS": -0.66, "TASK": -0.69, "r²SCAN": -0.52}}, "charge_states": [{"charge": "+1", "formation_energy_eV": {"HSE06": 0.16, "HISS": -0.03, "r²SCAN": 0.42}, "in_HSE06": {"net_spin_moment_mu_B": 0, "atoms": [{"atom": "H263", "bonds_angstrom": {"P57": 1.42}, "iao_charge": -0.03}, {"atom": "In49", "bonds_angstrom": {"P41": 2.492, "P62": 2.498, "P46": 2.498}, "bond_angles_degrees": [118.7, 118.8, 119.1], "iao_charge": 0.43, "iao_charge_in_the_clean_stack": 0.32}, {"atom": "P57", "bonds_angstrom": {"H263": 1.42, "In66": 2.566, "In52": 2.567, "In67": 2.577}, "bond_angles_degrees": [100.0, 103.0, 103.5, 114.7, 115.0, 117.3], "iao_charge": -0.13, "iao_charge_in_the_clean_stack": -0.32}], "new_bonds_angstrom": {"P57–H263": 1.42}, "broken_bonds_angstrom": {"In49–P57": 3.59}, "largest_move_of_a_host_atom_angstrom": {"within 5 Å": 0.63, "beyond": 0.11}, "included_correction_for_periodic_images_eV": 0.05, "near_atoms_angstrom": {"P58": [1.17, -1.15, 1.13], "In53": [2.65, 0.31, -0.34], "In50": [-0.29, -2.66, -0.33], "In66": [-0.24, 0.3, 2.68], "P42": [1.16, 1.78, -1.81], "H263": [-2.46, 1.26, 0.58], "P41": [-1.75, -1.22, -1.89], "P57": [-1.58, 2.05, 1.37], "In34": [-0.3, 0.34, -3.33], "In52": [-0.23, 3.35, -0.39], "In49": [-3.61, -0.05, -0.72], "In69": [2.68, -2.59, 2.61], "P73": [-1.81, -1.09, 4.09], "P59": [-1.8, -4.12, 1.12], "P44": [1.2, -4.1, -1.82], "P45": [4.12, -1.18, -1.81], "P74": [1.21, 1.81, 4.12], "P62": [-4.77, -1.21, 1.17], "P46": [-4.78, 1.83, -1.89], "In67": [-3.29, 3.38, 2.76]}}, "change of HSE06's formation energy in a cell of twice the area, eV": -0.03, "higher_forms_without_the_electronic_search": {"r²SCAN": [{"eV_higher": 0.24, "net_spin_moment_mu_B": 0, "new_bonds_angstrom": {"P58–H263": 1.42}, "broken_bonds_angstrom": {"P58–In69": 3.17}}]}}, {"charge": "0", "formation_energy_eV": {"HSE06": 1.72, "HISS": 1.8, "r²SCAN": 1.67}, "in_HSE06": {"net_spin_moment_mu_B": 1, "atoms": [{"atom": "H263", "bonds_angstrom": {"P58": 1.455}, "iao_charge": -0.01}, {"atom": "In69", "bonds_angstrom": {"P63": 2.573, "P76": 2.584, "P77": 2.587}, "bond_angles_degrees": [105.4, 109.5, 111.1], "iao_charge": 0.19, "iao_charge_in_the_clean_stack": 0.32}, {"atom": "P58", "bonds_angstrom": {"H263": 1.455, "In53": 2.564, "In66": 2.566, "In50": 2.568}, "bond_angles_degrees": [81.3, 82.4, 83.3, 117.8, 118.2, 118.7], "iao_charge": -0.2, "iao_charge_in_the_clean_stack": -0.32}], "new_bonds_angstrom": {"P58–H263": 1.45}, "broken_bonds_angstrom": {"P58–In69": 3.04}, "largest_move_of_a_host_atom_angstrom": {"within 5 Å": 0.54, "beyond": 0.05}, "hirshfeld_spins": {"In69": 0.34, "P58": 0.1, "H263": 0.07, "P77": 0.07}, "hyperfine_couplings_MHz": [{"atom": "In69", "isotope": "In-115", "isotropic": 3657.3, "principal_values": [3549.6, 3551.6, 3870.7]}, {"atom": "P58", "isotope": "P-31", "isotropic": 330.4, "principal_values": [299.1, 345.6, 346.5]}, {"atom": "P77", "isotope": "P-31", "isotropic": 184.0, "principal_values": [162.9, 166.2, 223.0]}, {"atom": "H263", "isotope": "H-1", "isotropic": 216.8, "principal_values": [216.1, 216.3, 218.0]}], "localised_orbitals": [{"eV": 0.91, "spin": "up", "filling": 1.0, "share_on_the_near_atoms": 0.57, "largest_shares": {"In69": 0.3, "P58": 0.1, "H263": 0.09, "P77": 0.07}}], "included_correction_for_periodic_images_eV": 0.0, "near_atoms_angstrom": {"H263": [0.0, 0.0, 0.0], "P58": [0.85, -0.84, 0.83], "In66": [-0.39, 0.41, 2.69], "In50": [-0.37, -2.72, -0.42], "In53": [2.74, 0.38, -0.4], "P57": [-1.83, 1.84, 1.15], "P42": [1.19, 1.82, -1.83], "P41": [-1.81, -1.18, -1.86], "In49": [-3.25, 0.31, -0.35], "In52": [-0.3, 3.26, -0.33], "In34": [-0.3, 0.32, -3.28], "In69": [2.67, -2.56, 2.55], "P74": [1.2, 1.8, 4.11], "P73": [-1.82, -1.11, 4.12], "P59": [-1.81, -4.13, 1.14], "P44": [1.22, -4.12, -1.83], "P45": [4.16, -1.18, -1.81], "P76": [1.16, -4.12, 3.96], "P77": [4.17, -1.1, 4.07], "P63": [4.14, -4.12, 1.14]}}, "change of HSE06's formation energy in a cell of twice the area, eV": 0.03, "higher_forms_without_the_electronic_search": {"HSE06": [{"eV_higher": 0.26, "net_spin_moment_mu_B": 1, "new_bonds_angstrom": {"In49–H263": 2.01, "P57–H263": 1.5}, "broken_bonds_angstrom": {"In49–P57": 3.5}}], "r²SCAN": [{"eV_higher": 0.05, "net_spin_moment_mu_B": 1, "new_bonds_angstrom": {"P42–H263": 1.46}, "broken_bonds_angstrom": {"In39–P42": 2.95}}, {"eV_higher": 0.23, "net_spin_moment_mu_B": 1, "new_bonds_angstrom": {"P57–H263": 1.42}, "broken_bonds_angstrom": {"In49–P57": 3.88}}, {"eV_higher": 0.26, "net_spin_moment_mu_B": 1, "new_bonds_angstrom": {"P58–H263": 1.42}, "broken_bonds_angstrom": {"In53–P58": 3.85}}, {"eV_higher": 0.45, "net_spin_moment_mu_B": 1}]}}, {"charge": "−1", "formation_energy_eV": {"HSE06": 2.71, "HISS": 2.98, "r²SCAN": 2.39}, "in_HSE06": {"net_spin_moment_mu_B": 0, "atoms": [{"atom": "H263", "bonds_angstrom": {"In66": 2.002}, "iao_charge": -0.26}], "new_bonds_angstrom": {"In66–H263": 2.0}, "largest_move_of_a_host_atom_angstrom": {"within 5 Å": 0.43, "beyond": 0.09}, "localised_orbitals": [{"eV": 0.14, "spin": "both", "filling": 1.0, "share_on_the_near_atoms": 0.73, "largest_shares": {"H263": 0.28, "P58": 0.07, "P74": 0.07, "P57": 0.06}}], "included_correction_for_periodic_images_eV": 0.05, "near_atoms_angstrom": {"P58": [1.31, -1.16, 1.12], "H263": [-1.66, -1.09, 1.16], "In66": [-0.55, 0.09, 2.34], "In50": [-0.36, -2.52, -0.24], "In53": [2.71, 0.33, -0.35], "P42": [1.18, 1.8, -1.79], "P41": [-1.77, -1.14, -1.87], "P57": [-1.82, 1.93, 1.11], "In49": [-3.18, 0.28, -0.28], "In34": [-0.28, 0.34, -3.29], "In52": [-0.29, 3.31, -0.34], "P74": [1.07, 1.67, 3.96], "P44": [1.17, -4.04, -1.77], "In69": [2.74, -2.61, 2.61], "P59": [-1.79, -4.14, 1.14], "P45": [4.16, -1.16, -1.83], "P73": [-1.83, -1.11, 4.19]}}, "change of HSE06's formation energy in a cell of twice the area, eV": 0.02, "higher_forms_without_the_electronic_search": {"r²SCAN": [{"eV_higher": 0.53, "net_spin_moment_mu_B": 0, "new_bonds_angstrom": {"P58–H263": 1.47}, "broken_bonds_angstrom": {"P58–In69": 2.95}}]}}], "agreement_of_the_functionals": {"formation_energies_of_one_sign": "2 of 3"}, "run_times": ["r²SCAN relaxation in our DFT code, 21 runs (262 to 263 atoms): 101 to 623 s each on 16 vCPUs (AMD EPYC, Intel Xeon).", "search of the defect's forms with the learned potential PET-MAD, 2 runs (263 atoms): 394 to 534 s each on 16 vCPUs (AMD EPYC).", "r²SCAN single point with a search for lower states in our DFT code, 4 runs (262 to 263 atoms): 168 to 340 s each on 16 vCPUs (AMD EPYC).", "r²SCAN rough single points on the proposed forms in our DFT code, 5 runs (263 atoms): 124 to 189 s each on 16 vCPUs (AMD EPYC).", "relaxations with a learned potential, and not DFT, 6 runs (263 atoms): 6 to 13 s each on one shared H100.", "HSE06 relaxation in our DFT code (262 atoms): 233 s on 32 vCPUs (AMD EPYC).", "HSE06 single point with a search for lower states in our DFT code, 2 runs (262 to 263 atoms): 48 to 54 s each on one H200.", "HSE06 relaxation in our DFT code, 4 runs (263 to 525 atoms): 17 to 82 s each on one H100.", "HSE06 relaxation in our DFT code, 4 runs (263 to 524 atoms): 21 to 54 s each on one H200.", "HSE06 single point with a search for lower states in our DFT code, 5 runs (263 atoms): 48 to 56 s each on one H100.", "HISS single point with a search for lower states in our DFT code, 3 runs (263 atoms): 62 to 92 s each on one H100.", "HISS single point with a search for lower states in our DFT code (262 atoms): 61 s on one H200.", "TASK single point with a search for lower states in our DFT code, 3 runs (263 atoms): 13 to 16 s each on one H100.", "TASK single point with a search for lower states in our DFT code (262 atoms): 163 s on 16 vCPUs (AMD EPYC)."]}